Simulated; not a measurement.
{"formula": "Ca2MgSi2O7", "space_group": "P-42_1m", "property": "the elastic constants, and the bulk, shear and Young's moduli", "method": {"name": "small strains, starting from the crystal as relaxed in r²SCAN", "program": "VASP 6.6.1", "run_in": "r²SCAN", "as_run": ["VASP strained the relaxed crystal, in r²SCAN."], "in_general": "The cell is strained slightly along each independent direction, its atoms are relaxed, and the elastic constants are read from the stresses, in the ground state's own method and magnetic order. The moduli are Hill's means for a dense polycrystal at 0 K. They say how a perfect crystal gives at first, and nothing of when it yields or breaks. Our DFT code, VASP or ABINIT gives the forces and stresses, and our own scripts fit the constants to them. Outside our DFT code they also relax the atoms, and they correct VASP's stress for its cutoff."}, "notes": ["VASP strained the relaxed crystal, in r²SCAN."], "structure": {"cell": {"a": 7.818, "c": 4.983}, "sites": [["Ca", "4e", 0.1683, 0.6683, 0.4955], ["Mg", "2a", 0, 0, 0], ["Si", "4e", 0.3591, 0.8591, 0.0689], ["O", "2c", 0, 0.5, 0.8136], ["O", "4e", 0.3583, 0.8583, 0.7476], ["O", "8f", 0.0819, 0.1845, 0.7813]], "relaxed_in": "r²SCAN", "starting_structure": "a calculated one from the Materials Project"}, "values": {"bulk_modulus_in_GPa": 98, "shear_modulus_in_GPa": 41, "Young's_modulus_in_GPa": 107}, "notes_on_the_results": {"notes": ["Elastic constants in GPa (atoms relaxed under strains of about 1%, x along a and y in the plane of a and b): C₁₁ = 160, C₁₂ = 89.0, C₁₃ = 54.7, C₃₃ = 165, C₄₄ = 28.5, C₆₆ = 63.9.", "A polycrystal, by Hill's mean: bulk modulus 97.7 GPa, shear modulus 40.8 GPa, Young's modulus 107 GPa, Poisson's ratio 0.32."]}, "run_times": {"this_calculation": ["The learned potential PET-OMat, finite-difference Hessian to precondition DFT's relaxation, 5 runs (24 atoms): 12 to 19 s each on 4 vCPUs (Intel Xeon), summing to 80 s.", "VASP, r²SCAN relaxation in a fixed cell for the elastic constants, 5 runs (24 atoms, 72 k-points): from 4.0 min (2 steps) to 11 min (5 steps) on 16 vCPUs (Intel Xeon), summing to 35 min.", "Together these used 9.5 vCPU-hours."]}}